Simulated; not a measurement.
{"step": "HF* → F* + H*", "covered_by": "F*, 12 in the cell, or 11.9 a nm²", "face": "Rh(111)", "about": "Part of a network of reactions for the thermal atomic layer deposition of Rh on itself. The slab was cut from the crystal at rev-vdW-DF2's lattice (a = 3.811 Å), and is 6.6 Å thick, with its lowest 50% of atoms held. In rev-vdW-DF2's tests of this slab with Cl, CO and an adatom, a finer k-mesh than the energies' moved an energy of adsorption by up to 0.01 eV (0.6%), a wider cell (where the site was the same) by 0.04 eV (2.1%), and more held layers by 0.06 eV (3.0%), where the percentages are of those energies' mean size. The clean slab has no moment in rev-vdW-DF2, but r²SCAN+rVV10 has a magnetic state that is 3 meV an atom lower, which isn't used.", "method": "Plane-wave PAW DFT in our DFT code. rev-vdW-DF2 made the structures and vibrations, from starts that learned potentials proposed, and r²SCAN+rVV10, optB88-vdW and RPBE are single points on those structures. optB88-vdW is close kin to rev-vdW-DF2, so their agreement shows little. RPBE has no dispersion, so it binds large fragments too weakly, to the slab and to each other. A star marks what is adsorbed. Energies are electronic, with no zero-point energy unless they say so. PET-MAD ran with D3 dispersion. The slab is Rh64, with its lowest 32 atoms held, in a cell of 1.01 nm² by 22.5 Å, with a dipole correction. Its k-mesh is 2×2 shifted for structures and 3×3 shifted for energies, which are extrapolated from a Gaussian smearing of 0.2 eV. Each energy had a search for lower electronic states. rev-vdW-DF2's also tested for a magnet, and the other methods have spin only where it found one. In a bond or a structure the slab's atoms are marked (s) and the layer's (l), and z is from the slab's highest atom under the layer alone. Atoms count as bonded within 1.22 times the sum of their covalent radii plus 0.1 Å, and hollows of different stacking aren't told apart. Wavenumbers are with the slab held still, so by the reduced mass the stretch of a bond to one of its atoms is too low, by up to about half where that atom is much the lighter. The layer is held still too, so the stretch of a heavy atom's bond to one of its light atoms can be several times too low. The layer's copies are spectators, and whatever the equation names is added to them. Every structure has that same count, which stay whole on the slab but are arranged anew, and its energy is taken against the layer alone, as its own search arranged it, which needn't be the lowest way. What is added can squeeze the spectators into the rest of a small cell, which can cost more than on a wide face at this coverage. Only a metal atom that is added, bare or in a complex, may bond to spectators, and not if one of its ligands is their like. Any other bond to one counts as another species, and so as another step. Whether such a layer would form, or last at a process's temperature, isn't tested here. Each reactant and product is at its lowest found, in a cell of its own with the whole layer.", "the_layer_alone_in_rev-vdW-DF2": {"copies_by_their_bonds": {"F to 2 Rh": 6, "F to 1 Rh": 4, "F to 3 Rh": 2}}, "search": "The learned potential PET-MAD began 18 scans and 40 guesses with the bonds half made, tried tops in 64 further arrangements of the spectators, and refined the lowest. DFT tried 3 of its lowest paths, and a lower one may exist. Moves between sites, of the spectators too, are taken to be faster than the step.", "known_errors": ["Against 15 barriers of small molecules on Ru, Rh, Ir and NiAl, derived from measurements (three are those of functionals that match molecular beams, one of them RPBE), the mean absolute error was 0.41 eV (46% of the mean size) in rev-vdW-DF2, 0.50 (55%) in r²SCAN+rVV10, 0.35 (39%) in optB88-vdW and 0.16 (18%) in RPBE. On average rev-vdW-DF2 put the 7 from the gas 0.56 eV (77%) too low, the 5 splittings on the surface 0.29 eV (31%) too low and the 3 recombinations 0.28 eV (22%) too high. In rev-vdW-DF2, 29 differences between them of over 0.2 eV (0.87 on average) were 58% off, and 86% had the right sign. So rev-vdW-DF2 missed our pass mark (0.2 eV and 25%, with differences under 50% off and 85% right in sign). RPBE met it. Trends between faces are barely tested. No measured case had a halogen, a precursor or a large ligand, or was on Mo or a silicide.", "That check is of clean faces. Among spectators only two values were checked, water's binding among O on Ru and CO's barrier to burning among O on Rh (with 0.44 of a layer, against the measured 0.5), and the mean absolute error was 0.18 eV (20% of the mean size) in rev-vdW-DF2, 0.33 (37%) in r²SCAN+rVV10, 0.18 (21%) in optB88-vdW and 0.27 (30%) in RPBE. These are too few for a pass.", "A lower arrangement may exist. A fragment that is no step's reactant has seldom had such a start.", "Of 161 random states and tops on covered faces, a search twice as long from another seed found one lower by over 0.1 eV for 29 (18%), by 1.12 eV at most, and only a higher one for 25. It found one for 1 of the 2 that had none.", "In 14 random cases with no spin in the narrower cells, VASP's r²SCAN+rVV10 gave the saddles' heights over their two ends within 0.008 eV of this program's on average (1.0% of their mean size), and 0.04 eV at worst."], "outcome": "On the lowest proposed path DFT couldn't converge this step's saddle, so the barrier is only an estimate, which may be too high or too low. The top is no stationary point: DFT relaxed it with its reacting coordinates held where PET-MAD's path was highest, and with springs on any other bond within the adsorbate that was about to part. ", "top_above_the_reactants_eV": {"clean": {"rev-vdW-DF2": 0.57, "r²SCAN+rVV10": 0.51, "optB88-vdW": 0.59, "RPBE": 0.82}}, "top_above_the_free_molecule_eV": {"clean": {"rev-vdW-DF2": 0.38, "r²SCAN+rVV10": 0.26, "optB88-vdW": 0.38, "RPBE": 0.77}}, "top_above_the_products_eV": {"clean": {"rev-vdW-DF2": 0.78, "r²SCAN+rVV10": 0.97, "optB88-vdW": 0.79, "RPBE": 0.68}}, "reaction_energy_eV": {"covered": {"rev-vdW-DF2": 2.32, "r²SCAN+rVV10": 2.19, "optB88-vdW": 2.38, "RPBE": 2.72, "range": "0.53 eV, 22% of their mean size (0.19 eV without RPBE)", "signs": "agree"}, "clean": {"rev-vdW-DF2": -0.21, "r²SCAN+rVV10": -0.47, "optB88-vdW": -0.2, "RPBE": 0.13}}, "in_rev-vdW-DF2": {"apart": {"HF*": "F to 1 Rh", "F*": "F to 1 Rh", "H*": "H to 3 Rh"}, "at_the_top": {"bonds_to_the_slab_Å": {"F1–Rh(s)": [1.99], "H2–Rh(s)": [1.71]}, "bader_charge_e": -0.35, "bader_charges_e": {"F1": -0.5, "H2": 0.15}, "work_function_eV": {"the_layer_alone": 8.14, "with_it": 8.07}, "wavenumbers_cm-1": "342i 178 270 440 658 1042", "to_the_nearest_spectators_Å": ["H2–F(l) 2.34", "H2–F(l) 2.46", "F1–F(l) 2.61"]}}, "notes": ["HF* is bound differently on the clean face (no bond to the slab), so the two faces' values are of unlike states."], "doubts": ["Some of these results are doubtful; see the notes after them."], "notes_on_the_results": {"doubts": ["In rev-vdW-DF2 3 of 5 starts of HF* didn't stay as they were. The lowest of those bonded to a spectator, or changed or pushed off one, 0.06 eV below the given state, which may be short-lived."]}, "run_times": ["a search for a fragment's layers with the learned potential PET-MAD (88 atoms): 1,709 s on 16 vCPUs (AMD EPYC).", "anneals by molecular dynamics, and relaxations with a learned potential, and not DFT (76 atoms): 104 s on one shared H100.", "relaxations with a learned potential, and not DFT (76 atoms): 2 s on one shared H100.", "rev-vdW-DF2 relaxation of a slab in our DFT code, 4 runs (76 atoms): 58 to 104 s each on 16 vCPUs (AMD EPYC).", "rev-vdW-DF2 single point on a slab in our DFT code, with a search for lower electronic states, 3 runs (76 to 78 atoms): 21 to 303 s each on 16 vCPUs (AMD EPYC).", "a search for a fragment's poses with the learned potential PET-MAD (66 atoms): 95 s on 16 vCPUs (AMD EPYC).", "a search for a step's saddles with the learned potential PET-MAD, 2 runs (66 to 78 atoms): 404 to 1,037 s each on 16 vCPUs (AMD EPYC, Intel Xeon).", "a search for a fragment's poses among spectators with the learned potential PET-MAD (78 atoms): 273 s on 16 vCPUs (AMD EPYC).", "rev-vdW-DF2 search for a saddle and its ends in our DFT code, with the learned potential PET-MAD choosing the steps (78 atoms): 4,689 s on 16 vCPUs (AMD EPYC).", "r²SCAN+rVV10 single point on a slab in our DFT code, with a search for lower electronic states, 2 runs (76 to 78 atoms): 120 to 314 s each on 16 vCPUs (AMD EPYC, Intel Xeon).", "optB88-vdW single point on a slab in our DFT code, with a search for lower electronic states, 2 runs (76 to 78 atoms): 36 to 68 s each on 16 vCPUs (AMD EPYC, Intel Xeon).", "RPBE single point on a slab in our DFT code, with a search for lower electronic states, 2 runs (76 to 78 atoms): 35 to 44 s each on 16 vCPUs (AMD EPYC).", "rev-vdW-DF2 force constants of an adsorbate by finite differences in our DFT code (78 atoms): 300 s on 16 vCPUs (Intel Xeon)."]}